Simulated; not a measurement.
{"material": "amorphous SiO₂/largely crystalline HfO₂ with an oxide layer of 75% Ra and 25% Ta", "family": "dipole layers between amorphous silica and largely crystalline hafnia", "design": {"dopant": "Ra", "codopant": "Ta", "share": 25}, "added_cations_1e14_per_cm2": {"Ra": 5.44, "Ta": 1.81}, "method": "Learned potentials made this structure. NEP89 quenched the two films, and PET-MAD relaxed them, and then, with every mass set to 25 u, melted the middle of the stack at 5000 K, held it at 3200 K for 4.5 ps, cooled it to 1400 K in 9 ps and then to 100 K, and relaxed it. r²SCAN at 500 eV (PAW, Γ point, dipole correction) then relaxed it for up to 12 steps, towards 0.12 eV/Å. Atoms tagged 0 stayed where the potentials put them, and those tagged 2 moved as one body. The undoped stacks' and crystalline oxides' values were calculated beforehand in the DFT code, with the same PAW files. A threshold shift is the vacuum step of a blank, which is the same stack with a layer of HfO₂, less this stack's.", "check_against_measurements": "This method missed its check: for six elements, differences between mean shifts were 0.32 V off, where 0.25 was allowed and predicting no change gives 0.44. That supports a large change's direction, and not its size. The other quantities are unchecked. No measured shift was compared for Ra.", "limits": "There is no silicon channel, gate metal or fixed charge, and the layer was put at the interface by hand. The potentials have no explicit long-range electrostatics. PET-MAD's energies favour large dipoles more than r²SCAN's do, so it probably exaggerates differences between layers. The slab's free faces can set its gap. The melt's height is fixed by an assumed volume for each oxide, which the added thickness mostly repeats.", "note": "This is one small glass. Its step scatters from glass to glass by 0.6 to 1.2 V, depending on the layer, so only the mean of many is a prediction. A state's shares are as the DFT code divides it among the atoms, and another division would give other shares.", "zero_of_the_shifts": "The blank only adds HfO₂ to HfO₂, which should shift nothing, yet its vacuum step lies 0.26 ± 0.05 V from that of the stack with no layer, for an unknown cause. So the zero of these shifts is unsure by about that much, and those from the blank were mostly more negative than the measured ones.", "threshold_shift_of_all_cells_V": {"mean": -0.951, "standard_error": 0.089, "cells": 128, "mean_from_the_stack_with_no_layer": -0.686}, "r2SCAN": {"vacuum_step_hafnia_less_silica_eV": -0.981, "slab_gap_eV": 3.915, "highest_filled_state_shares": {"Si": 0.0, "O": 0.93, "Hf": 0.02, "Ra": 0.05, "Ta": 0.01}, "lowest_empty_state_shares": {"Si": 0.0, "O": 0.38, "Hf": 0.62, "Ra": 0.0, "Ta": 0.0}, "threshold_shift_V": -0.635, "largest_force_left_eV_per_angstrom": 0.119, "dopants": {"Ra": {"effective_coordination_number": 6.06, "oxygen_bond_angstrom": 2.812, "share_of_its_oxygens_on_Si": 0.22, "share_of_its_oxygens_on_Hf": 0.81}, "Ta": {"effective_coordination_number": 4.31, "oxygen_bond_angstrom": 1.899, "share_of_its_oxygens_on_Si": 0.2, "share_of_its_oxygens_on_Hf": 0.5}}, "Si_O_Si_bridges": 44, "oxygens_on_one_Si": 8, "O_O_bonds": 0}, "structure_from_the_learned_potentials": {"cell_angstrom": [10.5, 10.5, 30.0], "elements": "Si O Si O O O O O O Si O O O O Si Si O Si O Si O O O O Si O Si Si O O Si O O Si Si Si O O O Si O Si O O O Si Si Si Si O O O O O O O O O O O Si Si O O Si O O Si O O O O Hf O O O O O O O O O O O Hf Hf Hf O Hf O O O O O Hf Hf O O Hf O Hf O O O Hf O O O O Hf Hf O O Hf O O O O Hf Hf O O Hf Hf O O Hf O O Hf O O O Hf Hf O O O Hf O Hf O Hf O O Ra Ra Ra O Ta Ta O O Ra O O O O O Ra O O Ra", "tags": "1110101011001010111000011000011000001001101011011110011011100010000111001111212221121112122211122121222212112221222121112112111221111221122122221111111111111111111", "positions_angstrom": [[4.445, 10.489, 12.626], [10.343, 0.872, 10.22], [2.349, 8.729, 11.55], [9.895, 1.526, 6.203], [2.348, 3.656, 18.979], [2.95, 8.216, 5.48], [3.556, 9.095, 12.627], [3.954, 6.67, 8.905], [5.921, 10.3, 11.955], [10.394, 0.251, 11.714], [7.539, 0.433, 5.434], [5.524, 9.154, 5.405], [1.544, 7.314, 11.717], [8.316, 4.594, 7.846], [6.601, 9.323, 10.869], [4.426, 3.384, 8.728], [3.049, 3.552, 12.493], [7.22, 4.708, 9.025], [1.876, 2.461, 10.435], [0.412, 2.685, 6.746], [1.203, 8.597, 7.392], [1.874, 0.763, 8.37], [1.94, 2.366, 6.329], [6.907, 6.192, 9.663], [6.456, 6.6, 11.194], [10.326, 4.081, 6.181], [7.068, 9.426, 5.876], [8.041, 10.284, 8.475], [0.317, 2.795, 8.374], [5.529, 8.661, 9.888], [2.368, 3.467, 13.968], [9.375, 7.399, 7.426], [2.1, 6.208, 6.975], [9.219, 7.242, 5.808], [4.06, 9.236, 6.135], [2.875, 1.327, 7.18], [3.334, 4.26, 14.986], [3.12, 4.274, 8.4], [8.546, 5.795, 5.483], [8.633, 4.812, 11.601], [4.968, 6.597, 11.687], [1.636, 7.568, 6.202], [7.315, 5.603, 12.169], [5.764, 4.244, 8.375], [7.986, 3.97, 10.323], [3.246, 2.532, 11.256], [8.265, 1.59, 6.311], [4.167, 8.254, 9.134], [0.545, 6.721, 10.538], [4.464, 3.035, 10.317], [7.636, 10.197, 10.015], [0.289, 7.352, 5.276], [3.415, 0.221, 6.136], [9.829, 5.836, 11.128], [2.95, 8.831, 10.052], [9.588, 9.929, 8.14], [9.093, 4.007, 12.899], [3.607, 1.045, 11.759], [1.258, 9.872, 11.863], [7.849, 1.303, 7.89], [10.303, 8.498, 8.189], [2.657, 5.803, 8.449], [1.447, 5.87, 9.522], [7.112, 9.356, 7.508], [8.732, 4.411, 6.302], [4.313, 8.902, 7.686], [8.168, 8.371, 5.274], [0.957, 1.693, 9.356], [7.426, 1.733, 16.405], [10.457, 8.02, 9.741], [4.19, 2.051, 7.826], [7.878, 3.098, 5.81], [0.897, 0.447, 14.509], [8.718, 3.746, 15.609], [9.957, 1.221, 15.429], [7.246, 8.045, 11.654], [0.792, 4.263, 24.725], [7.833, 9.346, 15.262], [4.294, 4.263, 24.725], [0.793, 9.512, 24.725], [9.545, 1.854, 22.716], [4.474, 0.384, 21.055], [0.734, 4.443, 20.764], [7.794, 9.511, 24.725], [3.04, 3.898, 16.994], [3.044, 3.994, 20.8], [9.03, 10.357, 19.805], [4.295, 9.511, 24.725], [3.884, 0.628, 15.85], [6.044, 9.829, 22.905], [6.042, 1.856, 22.716], [9.545, 9.828, 22.905], [2.375, 1.917, 14.475], [8.019, 8.531, 19.613], [0.58, 4.758, 18.481], [2.543, 8.361, 24.296], [4.29, 7.071, 24.663], [7.719, 0.38, 21.203], [9.545, 3.112, 24.298], [9.409, 3.531, 18.757], [4.294, 5.696, 23.195], [7.796, 4.262, 24.726], [7.796, 7.07, 24.666], [4.295, 1.822, 24.672], [9.291, 7.348, 20.532], [2.544, 4.58, 22.907], [4.805, 0.577, 14.061], [4.563, 5.088, 17.261], [9.545, 4.576, 22.903], [6.044, 3.111, 24.299], [9.545, 8.36, 24.296], [9.227, 0.361, 17.861], [0.794, 7.07, 24.669], [4.295, 0.449, 23.2], [2.538, 7.107, 22.712], [6.681, 0.558, 18.925], [0.795, 1.821, 24.671], [4.644, 2.98, 20.23], [6.084, 1.607, 20.567], [8.863, 8.577, 13.806], [2.546, 1.859, 22.717], [2.11, 10.325, 16.073], [9.579, 3.097, 20.867], [2.544, 3.113, 24.3], [3.856, 2.1, 17.129], [2.152, 5.836, 17.647], [7.124, 10.453, 17.044], [6.045, 4.579, 22.907], [6.045, 7.104, 22.713], [9.433, 2.319, 16.997], [2.963, 8.384, 18.585], [10.473, 9.077, 20.246], [7.974, 5.916, 21.065], [7.795, 0.446, 23.198], [0.794, 5.698, 23.196], [10.344, 5.67, 16.414], [7.628, 2.997, 20.647], [7.794, 1.82, 24.667], [0.796, 0.449, 23.199], [5.22, 10.062, 16.748], [7.796, 5.696, 23.196], [9.547, 7.104, 22.714], [6.044, 8.361, 24.295], [2.545, 9.832, 22.908], [4.062, 5.585, 21.008], [6.695, 4.867, 18.868], [2.406, 0.534, 19.293], [5.051, 6.198, 14.22], [9.103, 9.905, 12.252], [3.823, 7.055, 17.557], [9.849, 4.983, 14.778], [10.417, 1.396, 20.302], [5.579, 7.282, 18.152], [7.833, 1.848, 13.636], [0.126, 9.059, 14.452], [9.059, 6.598, 14.14], [3.635, 7.613, 15.84], [0.104, 1.38, 12.839], [0.834, 3.225, 16.99], [0.52, 8.182, 17.1], [0.959, 4.258, 14.051], [10.106, 6.422, 19.038], [5.366, 8.399, 20.463]]}, "structure_after_r2SCAN": {"cell_angstrom": [10.5, 10.5, 30.0], "elements": "Si O Si O O O O O O Si O O O O Si Si O Si O Si O O O O Si O Si Si O O Si O O Si Si Si O O O Si O Si O O O Si Si Si Si O O O O O O O O O O O Si Si O O Si O O Si O O O O Hf O O O O O O O O O O O Hf Hf Hf O Hf O O O O O Hf Hf O O Hf O Hf O O O Hf O O O O Hf Hf O O Hf O O O O Hf Hf O O Hf Hf O O Hf O O Hf O O O Hf Hf O O O Hf O Hf O Hf O O Ra Ra Ra O Ta Ta O O Ra O O O O O Ra O O Ra", "tags": "1110101011001010111000011000011000001001101011011110011011100010000111001111212221121112122211122121222212112221222121112112111221111221122122221111111111111111111", "positions_angstrom": [[4.48, 10.454, 12.622], [10.355, 0.865, 10.23], [2.371, 8.704, 11.538], [9.895, 1.526, 6.203], [2.367, 3.523, 19.057], [2.95, 8.216, 5.48], [3.58, 9.07, 12.607], [3.954, 6.67, 8.905], [5.966, 10.256, 11.973], [10.399, 0.193, 11.714], [7.539, 0.433, 5.434], [5.524, 9.154, 5.405], [1.55, 7.296, 11.701], [8.316, 4.594, 7.846], [6.624, 9.291, 10.868], [4.426, 3.384, 8.728], [3.121, 3.48, 12.542], [7.224, 4.698, 9.032], [1.899, 2.448, 10.449], [0.412, 2.685, 6.746], [1.203, 8.597, 7.392], [1.874, 0.763, 8.37], [1.94, 2.366, 6.329], [6.914, 6.184, 9.645], [6.458, 6.564, 11.181], [10.326, 4.081, 6.181], [7.068, 9.426, 5.876], [8.041, 10.284, 8.475], [0.317, 2.795, 8.374], [5.536, 8.676, 9.873], [2.396, 3.342, 14.007], [9.375, 7.399, 7.426], [2.1, 6.208, 6.975], [9.219, 7.242, 5.808], [4.06, 9.236, 6.135], [2.875, 1.327, 7.18], [3.356, 4.081, 15.069], [3.12, 4.274, 8.4], [8.546, 5.795, 5.483], [8.632, 4.777, 11.609], [4.962, 6.574, 11.638], [1.636, 7.568, 6.202], [7.298, 5.559, 12.159], [5.764, 4.244, 8.375], [7.993, 3.955, 10.306], [3.277, 2.501, 11.266], [8.265, 1.59, 6.311], [4.179, 8.25, 9.138], [0.537, 6.705, 10.535], [4.473, 3.038, 10.313], [7.642, 10.181, 10.007], [0.289, 7.352, 5.276], [3.415, 0.221, 6.136], [9.82, 5.823, 11.122], [2.951, 8.82, 10.032], [9.588, 9.929, 8.14], [9.094, 3.938, 12.874], [3.679, 1.007, 11.711], [1.289, 9.855, 11.819], [7.849, 1.303, 7.89], [10.303, 8.498, 8.189], [2.657, 5.803, 8.449], [1.436, 5.866, 9.504], [7.112, 9.356, 7.508], [8.732, 4.411, 6.302], [4.313, 8.902, 7.686], [8.168, 8.371, 5.274], [0.962, 1.694, 9.372], [7.469, 1.648, 16.443], [10.455, 8.008, 9.731], [4.19, 2.051, 7.826], [7.878, 3.098, 5.81], [0.917, 0.343, 14.531], [8.768, 3.672, 15.608], [10.027, 1.153, 15.481], [7.261, 7.995, 11.614], [0.858, 4.173, 24.77], [7.917, 9.334, 15.244], [4.36, 4.173, 24.77], [0.859, 9.422, 24.771], [9.611, 1.764, 22.761], [4.563, 0.271, 21.122], [0.771, 4.4, 20.838], [7.859, 9.421, 24.77], [3.097, 3.739, 17.084], [3.11, 3.862, 20.854], [9.115, 10.27, 19.844], [4.361, 9.422, 24.77], [3.914, 0.466, 15.872], [6.11, 9.739, 22.951], [6.108, 1.766, 22.761], [9.611, 9.738, 22.95], [2.398, 1.777, 14.447], [8.125, 8.445, 19.648], [0.639, 4.671, 18.519], [2.609, 8.271, 24.341], [4.356, 6.981, 24.708], [7.791, 0.261, 21.248], [9.61, 3.022, 24.343], [9.453, 3.44, 18.805], [4.36, 5.606, 23.24], [7.862, 4.172, 24.771], [7.862, 6.98, 24.711], [4.361, 1.732, 24.718], [9.389, 7.256, 20.542], [2.609, 4.491, 22.952], [4.832, 0.521, 14.066], [4.628, 4.906, 17.348], [9.61, 4.486, 22.948], [6.11, 3.021, 24.344], [9.61, 8.271, 24.342], [9.28, 0.298, 17.896], [0.86, 6.98, 24.715], [4.361, 0.36, 23.245], [2.604, 7.017, 22.757], [6.757, 0.448, 18.964], [0.86, 1.731, 24.716], [4.706, 2.856, 20.272], [6.151, 1.482, 20.606], [8.908, 8.493, 13.805], [2.612, 1.769, 22.763], [2.145, 10.164, 16.046], [9.634, 3.021, 20.91], [2.61, 3.023, 24.345], [3.806, 1.895, 17.186], [2.226, 5.703, 17.705], [7.215, 10.367, 17.072], [6.111, 4.489, 22.953], [6.111, 7.015, 22.759], [9.467, 2.264, 17.022], [3.107, 8.23, 18.61], [10.58, 8.99, 20.271], [8.059, 5.855, 21.12], [7.861, 0.356, 23.243], [0.859, 5.608, 23.241], [10.443, 5.596, 16.358], [7.691, 2.888, 20.743], [7.86, 1.73, 24.713], [0.861, 0.359, 23.244], [5.326, 9.973, 16.725], [7.862, 5.606, 23.241], [9.613, 7.014, 22.759], [6.11, 8.272, 24.341], [2.611, 9.743, 22.954], [4.135, 5.453, 21.047], [6.722, 4.78, 19.035], [2.488, 0.304, 19.422], [5.013, 5.97, 14.156], [9.126, 9.802, 12.213], [3.946, 6.89, 17.573], [9.883, 4.902, 14.758], [10.474, 1.307, 20.379], [5.692, 7.144, 18.158], [7.863, 1.703, 13.718], [0.161, 8.961, 14.427], [9.07, 6.523, 14.13], [3.768, 7.445, 15.852], [0.075, 1.286, 12.873], [0.861, 3.17, 17.009], [0.667, 8.068, 17.118], [0.996, 4.146, 14.031], [10.152, 6.336, 19.025], [5.508, 8.296, 20.479]]}, "run_times": ["melt and quench of 2 cells with the learned potential PET-MAD, 64 runs (163 atoms): 2,093 to 5,482 s each on 4 vCPUs (AMD EPYC, Intel Xeon).", "r²SCAN relaxation, 128 runs (163 atoms): 359 to 2,235 s each on 16 vCPUs (AMD EPYC, Intel Xeon).", "HSE06 single point, 4 runs (163 atoms): 521 to 1,198 s each on 16 vCPUs (AMD EPYC, Intel Xeon)."]}